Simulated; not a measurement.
{"material": "amorphous Zn₀.₈Ga₀.₂O₁.₁ on GaN", "family": "amorphous insulators on GaN and silicon carbide", "design": {"channel": "GaN", "host": "Zn", "guest": "Ga", "share": 0.2, "nitrogen": 0}, "what": "one periodic stack of amorphous Zn₀.₈Ga₀.₂O₁.₁ and GaN(0001), with two interfaces", "formula": "Ga134Zn56H18N120O86", "method": "Quenched from the melt with the learned potential PET-MAD, and partly relaxed in r²SCAN with the channel's inner planes held. The barriers use this stack's line-up, HSE06 edges for the channel, and dielectric-dependent PBE0 edges for the vibrating glass. The channel is two mirrored halves, whose backs are capped with hydrogen and face each other across a gap.", "check_against_measurements": {"summary": "Barriers for holes were compared with 18 photoemission values from three groups, mostly of simple oxides on GaN. A change of insulator within one group's values was 0.63 eV off, against 1.03 eV for predicting no change, but among the metal oxides alone it was hardly better than predicting no change. Barriers for electrons failed the same check (1.6 eV off, no better than no change), and oxynitrides, the interface's own dipole and the other properties are unchecked.", "properties": {"barrier for holes": {"bar": "missed, with an error in a change of 0.63 eV, where 0.5 was allowed and predicting no change gives 1.03", "least_change_taken_as_resolved": "0.65 eV"}}, "failed": {"barrier for electrons": "an error in a change of 1.63 eV, against a bar of 0.50 and 1.60 for predicting no change"}}, "known_limit": "Against 12 measured cases on GaN and SiC, ten of this method's conduction edges were within about 0.8 eV, as often high as low. MgO's was about 3 eV too low, and that of an oxide of Al and Ti 1.5 eV too high. So a change in the barrier for electrons between insulators was no better than predicting none.", "caveats": ["By our own rule, a cell is partly crystallised if its cations' strongest Bragg peak is over half a perfect crystal's. Glassy ones have 0.15 to 0.4 of it, and some lie between.", "The hybrid's gaps of these glasses can miss those of real films by about 2 eV either way. Silica's is 9.9 eV against a measured 8.9 (Afanas'ev and Stesmans, 2000), and MgO's barriers on GaN are 2.3 eV for holes and 0.1 for electrons, against a measured 1.2 and 2.8 (Supardan and colleagues, 2019)."], "against_photoemission": "This very pair wasn't compared. In the check's ZnO on GaN, the barrier for holes is 0.71 eV below one group's measured value. This design may miss by another amount.", "quench_ps": 14.1, "partly_crystallised": false, "strongest_bragg_peak_of_the_cations": 0.228, "barriers_ev": {"electrons": -0.18, "holes": 0.453}, "r2scan_gap_at_one_k_point_ev": 1.864, "largest_force_left_ev_angstrom": 0.111, "structure_from_learned_potential": {"lattice_angstrom": [[9.567, 5.524, 0.0], [-9.567, 5.524, 0.0], [0.0, 0.0, 49.179]], "sites_fractional": [["Ga", 0.0013, 0.4995, 0.5713], ["Ga", 0.1659, 0.8383, 0.5694], ["Ga", 0.9973, 0.0003, 0.5708], ["Ga", 0.1664, 0.3323, 0.5698], ["Ga", 0.3323, 0.6637, 0.5692], ["Ga", 0.3359, 0.1688, 0.5677], ["Ga", 0.5035, 0.5028, 0.569], ["Ga", 0.6675, 0.8358, 0.568], ["Ga", 0.4964, 0.9997, 0.5729], ["Ga", 0.6705, 0.338, 0.5744], ["Ga", 0.8374, 0.6732, 0.5716], ["Ga", 0.8338, 0.1672, 0.5689], ["N", 0.1658, 0.6679, 0.5581], ["N", 0.3348, 0.0017, 0.5567], ["N", 0.1653, 0.1658, 0.5574], ["N", 0.3335, 0.4988, 0.5566], ["N", 0.4971, 0.8346, 0.5576], ["N", 0.5069, 0.3367, 0.5577], ["N", 0.6698, 0.6685, 0.5571], ["N", 0.8341, 0.002, 0.5562], ["N", 0.6638, 0.1684, 0.5594], ["N", 0.8349, 0.502, 0.559], ["N", 0.0005, 0.8371, 0.5568], ["N", 0.0018, 0.3351, 0.5572], ["Ga", 0.1661, 0.6666, 0.5179], ["Ga", 0.334, 0.9997, 0.5174], ["Ga", 0.1657, 0.166, 0.5176], ["Ga", 0.3333, 0.4997, 0.5173], ["Ga", 0.4994, 0.8342, 0.5178], ["Ga", 0.5023, 0.3341, 0.5178], ["Ga", 0.6677, 0.6668, 0.5175], ["Ga", 0.8341, 0.0004, 0.5171], ["Ga", 0.6652, 0.1671, 0.5188], ["Ga", 0.833, 0.4999, 0.5188], ["Ga", 0.9997, 0.8338, 0.5176], ["Ga", 0.0005, 0.334, 0.5176], ["N", 0.0, 0.5, 0.5047], ["N", 0.1667, 0.8333, 0.5047], ["N", 0.0, 0.0, 0.5047], ["N", 0.1667, 0.3333, 0.5047], ["N", 0.3333, 0.6667, 0.5047], ["N", 0.3333, 0.1667, 0.5047], ["N", 0.5, 0.5, 0.5047], ["N", 0.6667, 0.8333, 0.5047], ["N", 0.5, 0.0, 0.5047], ["N", 0.6667, 0.3333, 0.5047], ["N", 0.8333, 0.6667, 0.5047], ["N", 0.8333, 0.1667, 0.5047], ["Ga", 0.0, 0.5, 0.4649], ["Ga", 0.1667, 0.8333, 0.4649], ["Ga", 0.0, 0.0, 0.4649], ["Ga", 0.1667, 0.3333, 0.4649], ["Ga", 0.3333, 0.6667, 0.4649], ["Ga", 0.3333, 0.1667, 0.4649], ["Ga", 0.5, 0.5, 0.4649], ["Ga", 0.6667, 0.8333, 0.4649], ["Ga", 0.5, 0.0, 0.4649], ["Ga", 0.6667, 0.3333, 0.4649], ["Ga", 0.8333, 0.6667, 0.4649], ["Ga", 0.8333, 0.1667, 0.4649], ["N", 0.1667, 0.6667, 0.4519], ["N", 0.3333, 1.0, 0.4519], ["N", 0.1667, 0.1667, 0.4519], ["N", 0.3333, 0.5, 0.4519], ["N", 0.5, 0.8333, 0.4519], ["N", 0.5, 0.3333, 0.4519], ["N", 0.6667, 0.6667, 0.4519], ["N", 0.8333, 1.0, 0.4519], ["N", 0.6667, 0.1667, 0.4519], ["N", 0.8333, 0.5, 0.4519], ["N", 0.0, 0.8333, 0.4519], ["N", 1.0, 0.3333, 0.4519], ["Ga", 0.1667, 0.6667, 0.4121], ["Ga", 0.3333, 1.0, 0.4121], ["Ga", 0.1667, 0.1667, 0.4121], ["Ga", 0.3333, 0.5, 0.4121], ["Ga", 0.5, 0.8333, 0.4121], ["Ga", 0.5, 0.3333, 0.4121], ["Ga", 0.6667, 0.6667, 0.4121], ["Ga", 0.8333, 1.0, 0.4121], ["Ga", 0.6667, 0.1667, 0.4121], ["Ga", 0.8333, 0.5, 0.4121], ["Ga", 0.0, 0.8333, 0.4121], ["Ga", 1.0, 0.3333, 0.4121], ["N", 0.0, 0.5, 0.3991], ["N", 0.1667, 0.8333, 0.3991], ["N", 0.0, 0.0, 0.3991], ["N", 0.1667, 0.3333, 0.3991], ["N", 0.3333, 0.6667, 0.3991], ["N", 0.3333, 0.1667, 0.3991], ["N", 0.5, 0.5, 0.3991], ["N", 0.6667, 0.8333, 0.3991], ["N", 0.5, 0.0, 0.3991], ["N", 0.6667, 0.3333, 0.3991], ["N", 0.8333, 0.6667, 0.3991], ["N", 0.8333, 0.1667, 0.3991], ["Ga", 0.0, 0.5, 0.3593], ["Ga", 0.1667, 0.8333, 0.3593], ["Ga", 0.0, 0.0, 0.3593], ["Ga", 0.1667, 0.3333, 0.3593], ["Ga", 0.3333, 0.6667, 0.3593], ["Ga", 0.3333, 0.1667, 0.3593], ["Ga", 0.5, 0.5, 0.3593], ["Ga", 0.6667, 0.8333, 0.3593], ["Ga", 0.5, 0.0, 0.3593], ["Ga", 0.6667, 0.3333, 0.3593], ["Ga", 0.8333, 0.6667, 0.3593], ["Ga", 0.8333, 0.1667, 0.3593], ["N", 0.1667, 0.6667, 0.3463], ["N", 0.3333, 1.0, 0.3463], ["N", 0.1667, 0.1667, 0.3463], ["N", 0.3333, 0.5, 0.3463], ["N", 0.5, 0.8333, 0.3463], ["N", 0.5, 0.3333, 0.3463], ["N", 0.6667, 0.6667, 0.3463], ["N", 0.8333, 1.0, 0.3463], ["N", 0.6667, 0.1667, 0.3463], ["N", 0.8333, 0.5, 0.3463], ["N", 0.0, 0.8333, 0.3463], ["N", 1.0, 0.3333, 0.3463], ["H", 0.3333, 1.0, 0.3255], ["H", 0.1667, 0.1667, 0.3255], ["H", 0.3333, 0.5, 0.3255], ["H", 0.5, 0.8333, 0.3255], ["H", 0.6667, 0.6667, 0.3255], ["H", 0.6667, 0.1667, 0.3255], ["H", 0.8333, 0.5, 0.3255], ["H", 0.0, 0.8333, 0.3255], ["H", 1.0, 0.3333, 0.3255], ["Ga", 0.9995, 0.4968, 0.9982], ["Ga", 0.1657, 0.8304, 0.0003], ["Ga", 0.0015, 0.9968, 0.0002], ["Ga", 0.1665, 0.3274, 0.0002], ["Ga", 0.332, 0.6629, 0.9994], ["Ga", 0.3338, 0.1648, 0.9995], ["Ga", 0.5017, 0.4975, 0.002], ["Ga", 0.6667, 0.8322, 0.0024], ["Ga", 0.4994, 0.995, 0.9993], ["Ga", 0.6659, 0.3299, 0.9983], ["Ga", 0.8343, 0.6647, 0.0009], ["Ga", 0.8344, 0.1652, 0.0011], ["N", 0.1649, 0.6633, 0.0125], ["N", 0.3337, 0.997, 0.0123], ["N", 0.1672, 0.1629, 0.0133], ["N", 0.3321, 0.4972, 0.0127], ["N", 0.4969, 0.8294, 0.0132], ["N", 0.5016, 0.3301, 0.0133], ["N", 0.6686, 0.6656, 0.014], ["N", 0.8358, 0.9989, 0.0135], ["N", 0.6647, 0.1618, 0.0126], ["N", 0.833, 0.4965, 0.012], ["N", 0.0009, 0.8307, 0.0133], ["N", 0.0016, 0.332, 0.013], ["Ga", 0.1661, 0.6658, 0.0523], ["Ga", 0.3336, 0.9999, 0.0524], ["Ga", 0.1671, 0.1664, 0.0528], ["Ga", 0.3329, 0.4999, 0.0527], ["Ga", 0.4989, 0.8329, 0.0529], ["Ga", 0.5006, 0.3324, 0.0527], ["Ga", 0.6672, 0.6664, 0.0534], ["Ga", 0.8343, 0.0004, 0.0531], ["Ga", 0.6661, 0.1661, 0.0524], ["Ga", 0.8333, 0.499, 0.0522], ["Ga", 0.0003, 0.8332, 0.053], ["Ga", 0.0006, 0.3337, 0.0526], ["N", 0.0, 0.5, 0.0658], ["N", 0.1667, 0.8333, 0.0658], ["N", 0.0, 0.0, 0.0658], ["N", 0.1667, 0.3333, 0.0658], ["N", 0.3333, 0.6667, 0.0658], ["N", 0.3333, 0.1667, 0.0658], ["N", 0.5, 0.5, 0.0658], ["N", 0.6667, 0.8333, 0.0658], ["N", 0.5, 0.0, 0.0658], ["N", 0.6667, 0.3333, 0.0658], ["N", 0.8333, 0.6667, 0.0658], ["N", 0.8333, 0.1667, 0.0658], ["Ga", 0.0, 0.5, 0.1056], ["Ga", 0.1667, 0.8333, 0.1056], ["Ga", 0.0, 0.0, 0.1056], ["Ga", 0.1667, 0.3333, 0.1056], ["Ga", 0.3333, 0.6667, 0.1056], ["Ga", 0.3333, 0.1667, 0.1056], ["Ga", 0.5, 0.5, 0.1056], ["Ga", 0.6667, 0.8333, 0.1056], ["Ga", 0.5, 0.0, 0.1056], ["Ga", 0.6667, 0.3333, 0.1056], ["Ga", 0.8333, 0.6667, 0.1056], ["Ga", 0.8333, 0.1667, 0.1056], ["N", 0.1667, 0.6667, 0.1186], ["N", 0.3333, 1.0, 0.1186], ["N", 0.1667, 0.1667, 0.1186], ["N", 0.3333, 0.5, 0.1186], ["N", 0.5, 0.8333, 0.1186], ["N", 0.5, 0.3333, 0.1186], ["N", 0.6667, 0.6667, 0.1186], ["N", 0.8333, 1.0, 0.1186], ["N", 0.6667, 0.1667, 0.1186], ["N", 0.8333, 0.5, 0.1186], ["N", 0.0, 0.8333, 0.1186], ["N", 1.0, 0.3333, 0.1186], ["Ga", 0.1667, 0.6667, 0.1584], ["Ga", 0.3333, 1.0, 0.1584], ["Ga", 0.1667, 0.1667, 0.1584], ["Ga", 0.3333, 0.5, 0.1584], ["Ga", 0.5, 0.8333, 0.1584], ["Ga", 0.5, 0.3333, 0.1584], ["Ga", 0.6667, 0.6667, 0.1584], ["Ga", 0.8333, 1.0, 0.1584], ["Ga", 0.6667, 0.1667, 0.1584], ["Ga", 0.8333, 0.5, 0.1584], ["Ga", 0.0, 0.8333, 0.1584], ["Ga", 1.0, 0.3333, 0.1584], ["N", 0.0, 0.5, 0.1714], ["N", 0.1667, 0.8333, 0.1714], ["N", 0.0, 0.0, 0.1714], ["N", 0.1667, 0.3333, 0.1714], ["N", 0.3333, 0.6667, 0.1714], ["N", 0.3333, 0.1667, 0.1714], ["N", 0.5, 0.5, 0.1714], ["N", 0.6667, 0.8333, 0.1714], ["N", 0.5, 0.0, 0.1714], ["N", 0.6667, 0.3333, 0.1714], ["N", 0.8333, 0.6667, 0.1714], ["N", 0.8333, 0.1667, 0.1714], ["Ga", 0.0, 0.5, 0.2112], ["Ga", 0.1667, 0.8333, 0.2112], ["Ga", 0.0, 0.0, 0.2112], ["Ga", 0.1667, 0.3333, 0.2112], ["Ga", 0.3333, 0.6667, 0.2112], ["Ga", 0.3333, 0.1667, 0.2112], ["Ga", 0.5, 0.5, 0.2112], ["Ga", 0.6667, 0.8333, 0.2112], ["Ga", 0.5, 0.0, 0.2112], ["Ga", 0.6667, 0.3333, 0.2112], ["Ga", 0.8333, 0.6667, 0.2112], ["Ga", 0.8333, 0.1667, 0.2112], ["N", 0.1667, 0.6667, 0.2243], ["N", 0.3333, 1.0, 0.2243], ["N", 0.1667, 0.1667, 0.2243], ["N", 0.3333, 0.5, 0.2243], ["N", 0.5, 0.8333, 0.2243], ["N", 0.5, 0.3333, 0.2243], ["N", 0.6667, 0.6667, 0.2243], ["N", 0.8333, 1.0, 0.2243], ["N", 0.6667, 0.1667, 0.2243], ["N", 0.8333, 0.5, 0.2243], ["N", 0.0, 0.8333, 0.2243], ["N", 1.0, 0.3333, 0.2243], ["H", 0.3333, 1.0, 0.245], ["H", 0.1667, 0.1667, 0.245], ["H", 0.3333, 0.5, 0.245], ["H", 0.5, 0.8333, 0.245], ["H", 0.6667, 0.6667, 0.245], ["H", 0.6667, 0.1667, 0.245], ["H", 0.8333, 0.5, 0.245], ["H", 0.0, 0.8333, 0.245], ["H", 1.0, 0.3333, 0.245], ["Ga", 0.814, 0.9908, 0.6223], ["O", 0.9681, 0.1214, 0.8552], ["Zn", 0.5151, 0.1057, 0.8273], ["Zn", 0.0796, 0.6548, 0.7826], ["O", 0.5597, 0.5721, 0.8605], ["Ga", 0.0032, 0.8346, 0.9464], ["O", 0.7281, 0.362, 0.7233], ["O", 0.5804, 0.0578, 0.6938], ["O", 0.6581, 0.8237, 0.965], ["Zn", 0.0281, 0.2152, 0.7344], ["O", 0.6499, 0.6906, 0.9156], ["Zn", 0.9009, 0.4344, 0.7416], ["Zn", 0.0013, 0.7333, 0.8799], ["O", 0.8413, 0.1558, 0.6059], ["Ga", 0.5698, 0.5289, 0.8956], ["O", 0.5538, 0.2964, 0.8367], ["O", 0.7181, 0.5556, 0.8115], ["O", 0.3619, 0.6245, 0.7606], ["O", 0.5533, 0.0293, 0.7543], ["O", 0.1983, 0.2774, 0.7566], ["O", 0.171, 0.3152, 0.962], ["O", 0.5295, 0.7033, 0.6595], ["O", 0.1807, 0.3334, 0.6078], ["Zn", 0.2942, 0.792, 0.6211], ["O", 0.9561, 0.8717, 0.7607], ["Ga", 0.0955, 0.8688, 0.7356], ["O", 0.7542, 0.8688, 0.8624], ["O", 0.5044, 0.1553, 0.9078], ["Ga", 0.6222, 0.8913, 0.8433], ["O", 0.8974, 0.1304, 0.7681], ["Zn", 0.5757, 0.224, 0.7478], ["O", 0.4539, 0.4826, 0.7071], ["Zn", 0.1211, 0.5451, 0.84], ["O", 0.8384, 0.1593, 0.9632], ["O", 0.8287, 0.2816, 0.904], ["Zn", 0.3561, 0.7207, 0.8838], ["Zn", 0.7724, 0.4396, 0.7939], ["O", 0.4945, 0.7462, 0.8201], ["Ga", 0.9183, 0.9379, 0.8423], ["Zn", 0.8087, 0.8537, 0.8999], ["Ga", 0.0305, 0.434, 0.6858], ["O", 0.7867, 0.297, 0.7787], ["O", 0.9436, 0.3003, 0.7132], ["Zn", 0.752, 0.2322, 0.6962], ["Zn", 0.5944, 0.411, 0.7075], ["Zn", 0.3723, 0.2151, 0.8573], ["Zn", 0.547, 0.9997, 0.653], ["O", 0.4942, 0.5017, 0.6067], ["Ga", 0.0036, 0.8515, 0.6297], ["Zn", 0.2506, 0.3915, 0.8886], ["Zn", 0.3587, 0.3415, 0.947], ["O", 0.6511, 0.0422, 0.8207], ["Zn", 0.1571, 0.7675, 0.6794], ["O", 0.3559, 0.9671, 0.804], ["Zn", 0.7151, 0.8625, 0.6756], ["O", 0.6644, 0.6829, 0.7627], ["Zn", 0.8853, 0.5497, 0.6268], ["Zn", 0.524, 0.6651, 0.7874], ["Zn", 0.8565, 0.682, 0.6781], ["O", 0.6838, 0.4991, 0.6712], ["O", 0.2832, 0.3176, 0.8558], ["O", 0.5168, 0.5082, 0.9647], ["O", 0.4019, 0.4013, 0.9103], ["Zn", 0.999, 0.1465, 0.9456], ["Zn", 0.0726, 0.9919, 0.6826], ["Ga", 0.8191, 0.7179, 0.7858], ["Zn", 0.6709, 0.306, 0.8964], ["O", 0.4046, 0.4727, 0.8029], ["Zn", 0.3588, 0.9696, 0.7646], ["Zn", 0.5173, 0.3878, 0.8045], ["O", 0.3915, 0.353, 0.6552], ["O", 0.1718, 0.8603, 0.6071], ["O", 0.9672, 0.8213, 0.91], ["Zn", 0.8371, 0.2897, 0.6282], ["Ga", 0.3228, 0.0425, 0.6279], ["O", 0.103, 0.6004, 0.7046], ["O", 0.0027, 0.695, 0.6533], ["O", 0.3499, 0.1897, 0.6053], ["Zn", 0.266, 0.3433, 0.6844], ["Zn", 0.4959, 0.6431, 0.7298], ["O", 0.669, 0.3093, 0.9612], ["Ga", 0.2281, 0.6448, 0.7365], ["O", 0.9984, 0.4793, 0.9608], ["O", 0.3471, 0.1765, 0.9624], ["Zn", 0.3553, 0.6766, 0.6762], ["O", 0.2705, 0.5556, 0.8643], ["Zn", 0.123, 0.2436, 0.8318], ["Zn", 0.4196, 0.9889, 0.8876], ["Zn", 0.8343, 0.3213, 0.9454], ["Zn", 0.3988, 0.5293, 0.84], ["O", 0.1077, 0.3801, 0.9119], ["O", 0.669, 0.833, 0.7141], ["O", 0.011, 0.9912, 0.9624], ["O", 0.1943, 0.7818, 0.752], ["O", 0.8652, 0.6924, 0.6085], ["O", 0.303, 0.8144, 0.91], ["Zn", 0.5859, 0.3329, 0.6462], ["O", 0.3256, 0.6473, 0.6078], ["O", 0.3869, 0.7361, 0.7135], ["Zn", 0.9748, 0.0233, 0.7843], ["Ga", 0.6624, 0.6699, 0.9517], ["O", 0.159, 0.8279, 0.9614], ["Zn", 0.2474, 0.4415, 0.7788], ["O", 0.4751, 0.2539, 0.7768], ["Zn", 0.6833, 0.5024, 0.8492], ["O", 0.8382, 0.8679, 0.8083], ["Zn", 0.9682, 0.3147, 0.7864], ["O", 0.7298, 0.0121, 0.6528], ["O", 0.1657, 0.7044, 0.8171], ["O", 0.338, 0.8266, 0.6589], ["Zn", 0.6943, 0.9872, 0.9454], ["Zn", 0.2823, 0.2052, 0.7296], ["O", 0.1075, 0.3961, 0.8137], ["Ga", 0.3151, 0.8193, 0.9466], ["O", 0.6645, 0.841, 0.6051], ["Zn", 0.495, 0.1593, 0.9461], ["O", 0.0029, 0.48, 0.6095], ["Zn", 0.7039, 0.0842, 0.7823], ["O", 0.8355, 0.6899, 0.9629], ["O", 0.9674, 0.9818, 0.6083], ["O", 0.1341, 0.0994, 0.8098], ["O", 0.2339, 0.0366, 0.7521], ["O", 0.0159, 0.5774, 0.8691], ["O", 0.4873, 0.9746, 0.96], ["Zn", 0.3646, 0.8009, 0.8114], ["Zn", 0.2737, 0.171, 0.7823], ["O", 0.4692, 0.1354, 0.6537], ["O", 0.7049, 0.36, 0.6134], ["Zn", 0.8042, 0.8107, 0.7339], ["Zn", 0.1623, 0.4791, 0.6263], ["Zn", 0.5333, 0.542, 0.6696], ["O", 0.7124, 0.4865, 0.8879], ["O", 0.8443, 0.0282, 0.9178], ["O", 0.1302, 0.172, 0.7023], ["O", 0.9364, 0.7855, 0.7114], ["O", 0.8948, 0.6063, 0.7722], ["O", 0.1636, 0.9992, 0.6478], ["O", 0.8693, 0.3575, 0.6645], ["O", 0.3486, 0.0344, 0.8556], ["Zn", 0.4013, 0.0666, 0.6921], ["Ga", 0.3398, 0.3387, 0.6199], ["Zn", 0.5561, 0.925, 0.7218], ["O", 0.4553, 0.9853, 0.6102], ["Zn", 0.0036, 0.4509, 0.8944], ["Zn", 0.8862, 0.1504, 0.8869], ["O", 0.1946, 0.4704, 0.6664], ["O", 0.2057, 0.9316, 0.7012], ["O", 0.0783, 0.4962, 0.7594], ["O", 0.8841, 0.8645, 0.6607], ["Zn", 0.1941, 0.9176, 0.8296], ["O", 0.4512, 0.223, 0.716], ["Zn", 0.1638, 0.4796, 0.9467], ["O", 0.5083, 0.891, 0.8706], ["O", 0.3102, 0.6618, 0.9613], ["O", 0.0244, 0.8556, 0.8496], ["Zn", 0.5146, 0.678, 0.6207]]}, "structure_after_r2scan": {"lattice_angstrom": [[9.567, 5.524, 0.0], [-9.567, 5.524, 0.0], [0.0, 0.0, 49.179]], "sites_fractional": [["Ga", 0.0009, 0.4994, 0.5716], ["Ga", 0.1657, 0.8371, 0.5695], ["Ga", 0.9967, 0.9989, 0.5713], ["Ga", 0.1663, 0.3321, 0.57], ["Ga", 0.3318, 0.6636, 0.5693], ["Ga", 0.3359, 0.1686, 0.5679], ["Ga", 0.5036, 0.5032, 0.5689], ["Ga", 0.6671, 0.8355, 0.568], ["Ga", 0.4961, 0.9998, 0.5728], ["Ga", 0.67, 0.3375, 0.5746], ["Ga", 0.8373, 0.6719, 0.5723], ["Ga", 0.834, 0.1673, 0.5689], ["N", 0.1656, 0.6674, 0.558], ["N", 0.3344, 0.0015, 0.5567], ["N", 0.1647, 0.1648, 0.5577], ["N", 0.3332, 0.4988, 0.5566], ["N", 0.4969, 0.8345, 0.5576], ["N", 0.5066, 0.3367, 0.5576], ["N", 0.6706, 0.6689, 0.5572], ["N", 0.8346, 0.0019, 0.5564], ["N", 0.6641, 0.1682, 0.5594], ["N", 0.8345, 0.5015, 0.5591], ["N", 0.9999, 0.8363, 0.5571], ["N", 0.0019, 0.3351, 0.5573], ["Ga", 0.166, 0.6665, 0.518], ["Ga", 0.3339, 0.9998, 0.5175], ["Ga", 0.1656, 0.1659, 0.5178], ["Ga", 0.3332, 0.4998, 0.5173], ["Ga", 0.4992, 0.8342, 0.5178], ["Ga", 0.5024, 0.3343, 0.5179], ["Ga", 0.6681, 0.6669, 0.5177], ["Ga", 0.8343, 0.0005, 0.5172], ["Ga", 0.6653, 0.1671, 0.5188], ["Ga", 0.833, 0.5, 0.5189], ["Ga", 0.9995, 0.8336, 0.5178], ["Ga", 0.0006, 0.3341, 0.5177], ["N", 0.0, 0.5, 0.5047], ["N", 0.1667, 0.8333, 0.5047], ["N", 0.0, 0.0, 0.5047], ["N", 0.1667, 0.3333, 0.5047], ["N", 0.3333, 0.6667, 0.5047], ["N", 0.3333, 0.1667, 0.5047], ["N", 0.5, 0.5, 0.5047], ["N", 0.6667, 0.8333, 0.5047], ["N", 0.5, 0.0, 0.5047], ["N", 0.6667, 0.3333, 0.5047], ["N", 0.8333, 0.6667, 0.5047], ["N", 0.8333, 0.1667, 0.5047], ["Ga", 0.0, 0.5, 0.4649], ["Ga", 0.1667, 0.8333, 0.4649], ["Ga", 0.0, 0.0, 0.4649], ["Ga", 0.1667, 0.3333, 0.4649], ["Ga", 0.3333, 0.6667, 0.4649], ["Ga", 0.3333, 0.1667, 0.4649], ["Ga", 0.5, 0.5, 0.4649], ["Ga", 0.6667, 0.8333, 0.4649], ["Ga", 0.5, 0.0, 0.4649], ["Ga", 0.6667, 0.3333, 0.4649], ["Ga", 0.8333, 0.6667, 0.4649], ["Ga", 0.8333, 0.1667, 0.4649], ["N", 0.1667, 0.6667, 0.4519], ["N", 0.3333, 1.0, 0.4519], ["N", 0.1667, 0.1667, 0.4519], ["N", 0.3333, 0.5, 0.4519], ["N", 0.5, 0.8333, 0.4519], ["N", 0.5, 0.3333, 0.4519], ["N", 0.6667, 0.6667, 0.4519], ["N", 0.8333, 1.0, 0.4519], ["N", 0.6667, 0.1667, 0.4519], ["N", 0.8333, 0.5, 0.4519], ["N", 0.0, 0.8333, 0.4519], ["N", 1.0, 0.3333, 0.4519], ["Ga", 0.1667, 0.6667, 0.4121], ["Ga", 0.3333, 1.0, 0.4121], ["Ga", 0.1667, 0.1667, 0.4121], ["Ga", 0.3333, 0.5, 0.4121], ["Ga", 0.5, 0.8333, 0.4121], ["Ga", 0.5, 0.3333, 0.4121], ["Ga", 0.6667, 0.6667, 0.4121], ["Ga", 0.8333, 1.0, 0.4121], ["Ga", 0.6667, 0.1667, 0.4121], ["Ga", 0.8333, 0.5, 0.4121], ["Ga", 0.0, 0.8333, 0.4121], ["Ga", 1.0, 0.3333, 0.4121], ["N", 0.0, 0.5, 0.3991], ["N", 0.1667, 0.8333, 0.3991], ["N", 0.0, 0.0, 0.3991], ["N", 0.1667, 0.3333, 0.3991], ["N", 0.3333, 0.6667, 0.3991], ["N", 0.3333, 0.1667, 0.3991], ["N", 0.5, 0.5, 0.3991], ["N", 0.6667, 0.8333, 0.3991], ["N", 0.5, 0.0, 0.3991], ["N", 0.6667, 0.3333, 0.3991], ["N", 0.8333, 0.6667, 0.3991], ["N", 0.8333, 0.1667, 0.3991], ["Ga", 0.0, 0.5, 0.3593], ["Ga", 0.1667, 0.8333, 0.3593], ["Ga", 0.0, 0.0, 0.3593], ["Ga", 0.1667, 0.3333, 0.3593], ["Ga", 0.3333, 0.6667, 0.3593], ["Ga", 0.3333, 0.1667, 0.3593], ["Ga", 0.5, 0.5, 0.3593], ["Ga", 0.6667, 0.8333, 0.3593], ["Ga", 0.5, 0.0, 0.3593], ["Ga", 0.6667, 0.3333, 0.3593], ["Ga", 0.8333, 0.6667, 0.3593], ["Ga", 0.8333, 0.1667, 0.3593], ["N", 0.1667, 0.6667, 0.3463], ["N", 0.3333, 1.0, 0.3463], ["N", 0.1667, 0.1667, 0.3463], ["N", 0.3333, 0.5, 0.3463], ["N", 0.5, 0.8333, 0.3463], ["N", 0.5, 0.3333, 0.3463], ["N", 0.6667, 0.6667, 0.3463], ["N", 0.8333, 1.0, 0.3463], ["N", 0.6667, 0.1667, 0.3463], ["N", 0.8333, 0.5, 0.3463], ["N", 0.0, 0.8333, 0.3463], ["N", 1.0, 0.3333, 0.3463], ["H", 0.3333, 1.0, 0.3255], ["H", 0.1667, 0.1667, 0.3255], ["H", 0.3333, 0.5, 0.3255], ["H", 0.5, 0.8333, 0.3255], ["H", 0.6667, 0.6667, 0.3255], ["H", 0.6667, 0.1667, 0.3255], ["H", 0.8333, 0.5, 0.3255], ["H", 0.0, 0.8333, 0.3255], ["H", 1.0, 0.3333, 0.3255], ["Ga", 0.9992, 0.4983, 0.9982], ["Ga", 0.1639, 0.8317, 0.0004], ["Ga", 0.0006, 0.9994, 0.0005], ["Ga", 0.166, 0.3286, 1.0], ["Ga", 0.3312, 0.6644, 0.9995], ["Ga", 0.3334, 0.166, 0.999], ["Ga", 0.5003, 0.4985, 0.0014], ["Ga", 0.6662, 0.8343, 0.0021], ["Ga", 0.4989, 0.9966, 0.9998], ["Ga", 0.6655, 0.3316, 0.9983], ["Ga", 0.8331, 0.6662, 0.0007], ["Ga", 0.8335, 0.1671, 0.0011], ["N", 0.1643, 0.665, 0.0127], ["N", 0.3327, 0.9984, 0.0123], ["N", 0.1677, 0.1647, 0.0133], ["N", 0.3316, 0.4986, 0.0126], ["N", 0.4965, 0.8305, 0.0133], ["N", 0.5008, 0.3317, 0.0131], ["N", 0.6672, 0.6667, 0.0138], ["N", 0.8348, 0.0006, 0.0136], ["N", 0.6641, 0.1638, 0.0128], ["N", 0.8328, 0.4985, 0.012], ["N", 0.9996, 0.8324, 0.0134], ["N", 0.0015, 0.3335, 0.013], ["Ga", 0.1659, 0.666, 0.0524], ["Ga", 0.3334, 0.0002, 0.0523], ["Ga", 0.1673, 0.1667, 0.0527], ["Ga", 0.3328, 0.4999, 0.0526], ["Ga", 0.4989, 0.833, 0.0529], ["Ga", 0.5004, 0.3327, 0.0525], ["Ga", 0.6669, 0.6665, 0.0532], ["Ga", 0.8341, 0.0006, 0.0531], ["Ga", 0.666, 0.1664, 0.0525], ["Ga", 0.8333, 0.4993, 0.0521], ["Ga", 0.0001, 0.8333, 0.0529], ["Ga", 0.0006, 0.3339, 0.0525], ["N", 0.0, 0.5, 0.0658], ["N", 0.1667, 0.8333, 0.0658], ["N", 0.0, 0.0, 0.0658], ["N", 0.1667, 0.3333, 0.0658], ["N", 0.3333, 0.6667, 0.0658], ["N", 0.3333, 0.1667, 0.0658], ["N", 0.5, 0.5, 0.0658], ["N", 0.6667, 0.8333, 0.0658], ["N", 0.5, 0.0, 0.0658], ["N", 0.6667, 0.3333, 0.0658], ["N", 0.8333, 0.6667, 0.0658], ["N", 0.8333, 0.1667, 0.0658], ["Ga", 0.0, 0.5, 0.1056], ["Ga", 0.1667, 0.8333, 0.1056], ["Ga", 0.0, 0.0, 0.1056], ["Ga", 0.1667, 0.3333, 0.1056], ["Ga", 0.3333, 0.6667, 0.1056], ["Ga", 0.3333, 0.1667, 0.1056], ["Ga", 0.5, 0.5, 0.1056], ["Ga", 0.6667, 0.8333, 0.1056], ["Ga", 0.5, 0.0, 0.1056], ["Ga", 0.6667, 0.3333, 0.1056], ["Ga", 0.8333, 0.6667, 0.1056], ["Ga", 0.8333, 0.1667, 0.1056], ["N", 0.1667, 0.6667, 0.1186], ["N", 0.3333, 1.0, 0.1186], ["N", 0.1667, 0.1667, 0.1186], ["N", 0.3333, 0.5, 0.1186], ["N", 0.5, 0.8333, 0.1186], ["N", 0.5, 0.3333, 0.1186], ["N", 0.6667, 0.6667, 0.1186], ["N", 0.8333, 1.0, 0.1186], ["N", 0.6667, 0.1667, 0.1186], ["N", 0.8333, 0.5, 0.1186], ["N", 0.0, 0.8333, 0.1186], ["N", 1.0, 0.3333, 0.1186], ["Ga", 0.1667, 0.6667, 0.1584], ["Ga", 0.3333, 1.0, 0.1584], ["Ga", 0.1667, 0.1667, 0.1584], ["Ga", 0.3333, 0.5, 0.1584], ["Ga", 0.5, 0.8333, 0.1584], ["Ga", 0.5, 0.3333, 0.1584], ["Ga", 0.6667, 0.6667, 0.1584], ["Ga", 0.8333, 1.0, 0.1584], ["Ga", 0.6667, 0.1667, 0.1584], ["Ga", 0.8333, 0.5, 0.1584], ["Ga", 0.0, 0.8333, 0.1584], ["Ga", 1.0, 0.3333, 0.1584], ["N", 0.0, 0.5, 0.1714], ["N", 0.1667, 0.8333, 0.1714], ["N", 0.0, 0.0, 0.1714], ["N", 0.1667, 0.3333, 0.1714], ["N", 0.3333, 0.6667, 0.1714], ["N", 0.3333, 0.1667, 0.1714], ["N", 0.5, 0.5, 0.1714], ["N", 0.6667, 0.8333, 0.1714], ["N", 0.5, 0.0, 0.1714], ["N", 0.6667, 0.3333, 0.1714], ["N", 0.8333, 0.6667, 0.1714], ["N", 0.8333, 0.1667, 0.1714], ["Ga", 0.0, 0.5, 0.2112], ["Ga", 0.1667, 0.8333, 0.2112], ["Ga", 0.0, 0.0, 0.2112], ["Ga", 0.1667, 0.3333, 0.2112], ["Ga", 0.3333, 0.6667, 0.2112], ["Ga", 0.3333, 0.1667, 0.2112], ["Ga", 0.5, 0.5, 0.2112], ["Ga", 0.6667, 0.8333, 0.2112], ["Ga", 0.5, 0.0, 0.2112], ["Ga", 0.6667, 0.3333, 0.2112], ["Ga", 0.8333, 0.6667, 0.2112], ["Ga", 0.8333, 0.1667, 0.2112], ["N", 0.1667, 0.6667, 0.2243], ["N", 0.3333, 1.0, 0.2243], ["N", 0.1667, 0.1667, 0.2243], ["N", 0.3333, 0.5, 0.2243], ["N", 0.5, 0.8333, 0.2243], ["N", 0.5, 0.3333, 0.2243], ["N", 0.6667, 0.6667, 0.2243], ["N", 0.8333, 1.0, 0.2243], ["N", 0.6667, 0.1667, 0.2243], ["N", 0.8333, 0.5, 0.2243], ["N", 0.0, 0.8333, 0.2243], ["N", 1.0, 0.3333, 0.2243], ["H", 0.3333, 1.0, 0.245], ["H", 0.1667, 0.1667, 0.245], ["H", 0.3333, 0.5, 0.245], ["H", 0.5, 0.8333, 0.245], ["H", 0.6667, 0.6667, 0.245], ["H", 0.6667, 0.1667, 0.245], ["H", 0.8333, 0.5, 0.245], ["H", 0.0, 0.8333, 0.245], ["H", 1.0, 0.3333, 0.245], ["Ga", 0.8123, 0.9905, 0.6221], ["O", 0.9583, 0.126, 0.8547], ["Zn", 0.5055, 0.1146, 0.8272], ["Zn", 0.0811, 0.66, 0.7832], ["O", 0.5578, 0.5735, 0.8604], ["Ga", 0.0003, 0.8416, 0.9468], ["O", 0.7382, 0.3751, 0.7243], ["O", 0.5859, 0.0598, 0.6957], ["O", 0.6592, 0.8297, 0.9648], ["Zn", 0.0246, 0.2036, 0.7325], ["O", 0.643, 0.6926, 0.9156], ["Zn", 0.9116, 0.5412, 0.7346], ["Zn", 0.0062, 0.7607, 0.8813], ["O", 0.8431, 0.1557, 0.606], ["Ga", 0.5675, 0.5323, 0.8956], ["O", 0.5554, 0.303, 0.8397], ["O", 0.7179, 0.5591, 0.8125], ["O", 0.3431, 0.5957, 0.758], ["O", 0.5543, 0.0233, 0.7563], ["O", 0.1886, 0.2573, 0.7563], ["O", 0.1703, 0.3169, 0.9619], ["O", 0.533, 0.7041, 0.6597], ["O", 0.1831, 0.3339, 0.608], ["Zn", 0.2968, 0.7942, 0.6217], ["O", 0.9637, 0.8984, 0.7548], ["Ga", 0.1006, 0.8722, 0.7365], ["O", 0.7297, 0.8769, 0.8632], ["O", 0.5288, 0.1433, 0.9086], ["Ga", 0.5946, 0.8862, 0.8428], ["O", 0.8895, 0.1312, 0.7662], ["Zn", 0.5945, 0.2311, 0.7511], ["O", 0.4574, 0.4809, 0.7062], ["Zn", 0.1304, 0.5157, 0.8326], ["O", 0.8341, 0.1625, 0.9635], ["O", 0.8339, 0.2976, 0.9032], ["Zn", 0.2725, 0.7065, 0.8809], ["Zn", 0.7774, 0.4509, 0.7922], ["O", 0.4776, 0.7444, 0.8183], ["Ga", 0.8929, 0.9402, 0.8428], ["Zn", 0.7974, 0.862, 0.9004], ["Ga", 0.0302, 0.4289, 0.6848], ["O", 0.7639, 0.2888, 0.7812], ["O", 0.9471, 0.2804, 0.7083], ["Zn", 0.7566, 0.238, 0.6995], ["Zn", 0.5949, 0.4061, 0.7073], ["Zn", 0.3815, 0.2409, 0.8611], ["Zn", 0.5518, 0.0013, 0.6556], ["O", 0.4945, 0.5042, 0.6065], ["Ga", 0.0095, 0.8476, 0.6296], ["Zn", 0.2447, 0.3929, 0.8875], ["Zn", 0.3555, 0.3423, 0.9458], ["O", 0.6395, 0.046, 0.8223], ["Zn", 0.1608, 0.7672, 0.6798], ["O", 0.3369, 0.9707, 0.8069], ["Zn", 0.7216, 0.8633, 0.6765], ["O", 0.6583, 0.6849, 0.7641], ["Zn", 0.8844, 0.5445, 0.6287], ["Zn", 0.5044, 0.6657, 0.7859], ["Zn", 0.8648, 0.6774, 0.6796], ["O", 0.6873, 0.4974, 0.671], ["O", 0.2738, 0.3219, 0.8542], ["O", 0.5125, 0.5108, 0.9641], ["O", 0.3995, 0.3887, 0.908], ["Zn", 0.9918, 0.149, 0.9453], ["Zn", 0.0857, 0.0092, 0.6805], ["Ga", 0.8035, 0.7203, 0.7885], ["Zn", 0.6672, 0.311, 0.8953], ["O", 0.4045, 0.474, 0.8031], ["Zn", 0.3631, 0.9612, 0.7675], ["Zn", 0.5179, 0.3914, 0.8066], ["O", 0.3979, 0.3542, 0.6549], ["O", 0.1712, 0.8565, 0.607], ["O", 0.9611, 0.8403, 0.9111], ["Zn", 0.836, 0.2875, 0.6284], ["Ga", 0.3313, 0.0466, 0.628], ["O", 0.1017, 0.5966, 0.7037], ["O", 0.0084, 0.6983, 0.6533], ["O", 0.3543, 0.1917, 0.6054], ["Zn", 0.2752, 0.35, 0.6844], ["Zn", 0.4909, 0.6383, 0.7287], ["O", 0.6676, 0.313, 0.9612], ["Ga", 0.2226, 0.6386, 0.7364], ["O", 0.9978, 0.4809, 0.9609], ["O", 0.348, 0.1786, 0.9619], ["Zn", 0.3599, 0.6773, 0.6766], ["O", 0.2542, 0.5466, 0.8624], ["Zn", 0.1149, 0.2367, 0.8305], ["Zn", 0.4074, 0.9903, 0.8867], ["Zn", 0.8323, 0.3253, 0.9449], ["Zn", 0.4004, 0.5409, 0.8398], ["O", 0.1074, 0.3838, 0.9119], ["O", 0.6678, 0.8232, 0.7144], ["O", 0.0087, 0.9976, 0.9629], ["O", 0.1976, 0.7813, 0.7524], ["O", 0.8651, 0.6879, 0.6092], ["O", 0.3088, 0.8286, 0.9112], ["Zn", 0.5881, 0.3304, 0.6466], ["O", 0.3256, 0.649, 0.6078], ["O", 0.3863, 0.7382, 0.7141], ["Zn", 0.9802, 0.0349, 0.7819], ["Ga", 0.6599, 0.6741, 0.9515], ["O", 0.1554, 0.8312, 0.9617], ["Zn", 0.2452, 0.4189, 0.7788], ["O", 0.4828, 0.2577, 0.7792], ["Zn", 0.6886, 0.5103, 0.8499], ["O", 0.8382, 0.8818, 0.807], ["Zn", 0.9571, 0.3284, 0.776], ["O", 0.732, 0.009, 0.6532], ["O", 0.1446, 0.6792, 0.8186], ["O", 0.3416, 0.8283, 0.6596], ["Zn", 0.6836, 0.9932, 0.9455], ["Zn", 0.2868, 0.2004, 0.7302], ["O", 0.0914, 0.3699, 0.807], ["Ga", 0.3131, 0.8227, 0.9472], ["O", 0.6631, 0.8417, 0.605], ["Zn", 0.4955, 0.1601, 0.9457], ["O", 0.0027, 0.4791, 0.6096], ["Zn", 0.7053, 0.0831, 0.7849], ["O", 0.8331, 0.6941, 0.9629], ["O", 0.964, 0.9754, 0.609], ["O", 0.1357, 0.0955, 0.8091], ["O", 0.2471, 0.0347, 0.7529], ["O", 0.0654, 0.6311, 0.8782], ["O", 0.4871, 0.9762, 0.9609], ["Zn", 0.3399, 0.8106, 0.8229], ["Zn", 0.283, 0.1631, 0.783], ["O", 0.4712, 0.1331, 0.6552], ["O", 0.7024, 0.3551, 0.6133], ["Zn", 0.7989, 0.7901, 0.7336], ["Zn", 0.163, 0.4793, 0.6263], ["Zn", 0.542, 0.5449, 0.6688], ["O", 0.7155, 0.4947, 0.8886], ["O", 0.8341, 0.0371, 0.9175], ["O", 0.1445, 0.1773, 0.7017], ["O", 0.9175, 0.7101, 0.7177], ["O", 0.8967, 0.6301, 0.7739], ["O", 0.169, 0.0006, 0.6466], ["O", 0.8697, 0.369, 0.6635], ["O", 0.3287, 0.0516, 0.8587], ["Zn", 0.4021, 0.0645, 0.694], ["Ga", 0.3432, 0.3406, 0.6199], ["Zn", 0.5612, 0.924, 0.7235], ["O", 0.4555, 0.9868, 0.6101], ["Zn", 0.0041, 0.4667, 0.8961], ["Zn", 0.8857, 0.1636, 0.8868], ["O", 0.1995, 0.4726, 0.6661], ["O", 0.1935, 0.9287, 0.7014], ["O", 0.0504, 0.5057, 0.756], ["O", 0.8954, 0.8637, 0.6656], ["Zn", 0.1814, 0.9653, 0.831], ["O", 0.4589, 0.2204, 0.7181], ["Zn", 0.1639, 0.4821, 0.9466], ["O", 0.4352, 0.8652, 0.8608], ["O", 0.3078, 0.6646, 0.9617], ["O", 0.0029, 0.8628, 0.8501], ["Zn", 0.5137, 0.6793, 0.6209]]}, "definitions": "The barrier for holes is the channel's valence edge less the insulator's, and that for electrons is the insulator's conduction edge less the channel's. By our own rule, the glass's valence edge passes over one filled level for every 20 anions, which in oxides usually puts it 0.2 to 0.7 eV under the highest, and with nitrogen can put it further. Its conduction edge passes over up to as many empty levels that are spread over fewer than ten atoms.", "run_times": ["r²SCAN and HSE06 on the channel's crystal (4 atoms): 11 s on 16 vCPUs (Intel Xeon).", "melt, quench and vibrations of the glass with PET-MAD, 6 runs (147 atoms): 1,848 to 3,832 s each on 4 vCPUs (AMD EPYC, Intel Xeon).", "r²SCAN relaxation of the glass in the DFT code, 6 runs (147 atoms): 253 to 1,046 s each on 16 vCPUs (Intel Xeon).", "levels of the glass in the DFT code, once with HSE06 and twice with dielectric-dependent PBE0, 6 runs (147 atoms): 1,104 to 1,417 s each on 16 vCPUs (Intel Xeon).", "melt and quench of the insulator on the channel with PET-MAD, 10 runs (324 atoms): 1,195 to 1,860 s each on 16 vCPUs (AMD EPYC, Intel Xeon).", "r²SCAN relaxation of the stack in the DFT code, 10 runs (414 atoms): 522 to 1,761 s each on 16 vCPUs (Intel Xeon)."]}